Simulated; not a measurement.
{"step": "Me-amd* → CH3NC(CH3)NCH2* + H*", "abbreviations": {"Me-amd": "N,N'-dimethylacetamidinate, C4H9N2"}, "face": "η₂-CuAl(001)", "about": "Part of a network of reactions for the thermal atomic layer deposition of CuAl on itself. The slab was cut from the crystal at rev-vdW-DF2's lattice (a = 12.064, b = 4.085, c = 6.914 Å), and is 11.3 Å thick, with its lowest 70% of atoms held and Al and Cu outermost. That cell is monoclinic, with β = 124.9°. In rev-vdW-DF2 it had the lowest surface energy of 43 endings of 6 low-index faces that aren't polar, each in its smallest cell, at chemical potentials midway between those of the film's equilibria with its two neighbouring solids. In rev-vdW-DF2's tests of this slab with Cl, CO and an adatom, a finer k-mesh than the energies' moved an energy of adsorption by up to 0.02 eV (1.6%), a wider cell (where the site was the same) by 0.01 eV (1.1%), and more held layers by 0.05 eV (3.6%), where the percentages are of those energies' mean size. The film is taken to be this form of the crystal, though it may grow in another, or be amorphous.", "method": "Plane-wave PAW DFT in our DFT code. rev-vdW-DF2 made the structures and vibrations, from starts that learned potentials proposed, and r²SCAN+rVV10, optB88-vdW and RPBE are single points on those structures. optB88-vdW is close kin to rev-vdW-DF2, so their agreement shows little, and RPBE has no dispersion, so it binds large fragments too weakly. A star marks what is adsorbed. Each fragment is alone in its cell on a clean face, where a film that grows is crowded and rough. Energies are electronic, with no zero-point energy unless they say so. The slab is Al60Cu55, with its lowest 80 atoms held, in a cell of 1.23 nm² by 30 Å, with a dipole correction. Its k-mesh is 2×2 shifted for structures and 3×3 shifted for energies, which are extrapolated from a Gaussian smearing of 0.2 eV. Each energy had a search for lower electronic states. rev-vdW-DF2's also tested for a magnet, and the other methods have spin only where it found one. Wavenumbers are with the slab held still, so by the reduced mass the stretch of a bond to one of its atoms is too low, by up to about half where that atom is much the lighter. Reactants and products are each at their lowest found, and apart, from runs that aren't among those timed here. Atoms count as bonded within 1.22 times the sum of their covalent radii plus 0.1 Å, and hollows of different stacking aren't told apart.", "search": "The learned potential PET-MAD began 18 scans and 40 guesses with the bonds half made, and refined the lowest, which it also tried at 24 other places. Another learned potential climbed from 32 copies of the lowest tops. DFT tried 2 of the lowest paths, and a lower one may exist. Moves between sites and conformers are taken to be faster than the step. One calculator jumped between all these structures, which is the likely cause of any warning on its trajectory's energy.", "known_errors": ["Against 15 barriers of small molecules on Ru, Rh, Ir and NiAl, derived from measurements (three are those of functionals that match molecular beams, one of them RPBE), the mean absolute error was 0.41 eV (46% of the mean size) in rev-vdW-DF2, 0.50 (55%) in r²SCAN+rVV10, 0.35 (39%) in optB88-vdW and 0.16 (18%) in RPBE. On average rev-vdW-DF2 put the 7 from the gas 0.56 eV (77%) too low, the 5 splittings on the surface 0.29 eV (31%) too low and the 3 recombinations 0.28 eV (22%) too high. In rev-vdW-DF2, 29 differences between them of over 0.2 eV (0.87 on average) were 58% off, and 86% had the right sign. So rev-vdW-DF2 missed our pass mark (0.2 eV and 25%, with differences under 50% off and 85% right in sign). RPBE met it. Trends between faces are barely tested. No measured case had a halogen, a precursor or a large ligand, or was on Mo or a silicide.", "A random 162 steps were searched again on PET-MAD alone, about three times as hard and from another seed. In rev-vdW-DF2 its top was over 0.1 eV lower (about 14% of a typical barrier) in 24, and that much higher in 11. Only 10 of the lower ones were converged saddles that lead to the products, and those were at most 0.5 eV lower.", "As a test of the program alone, VASP made r²SCAN+rVV10 single points on the same structures for 1099 steps of smaller fragments without spin. Its barriers differed from our DFT code's by a mean 0.004 eV (0.6% of their mean size), and by at most 0.03."], "outcome": "The top is a saddle that was converged on DFT's forces, with a negative curvature along its mode. DFT relaxations from its two sides gave the structures before and after it. Those could stop at 0.05 eV/Å, so either may be a shelf and no true minimum.", "top_above_the_reactants_eV": {"rev-vdW-DF2": 1.68, "r²SCAN+rVV10": 1.77, "optB88-vdW": 1.75, "RPBE": 1.86, "range": "0.18 eV, 10% of their mean size (0.09 eV without RPBE)"}, "reaction_energy_eV": {"rev-vdW-DF2": 0.19, "r²SCAN+rVV10": 0.35, "optB88-vdW": 0.09, "RPBE": 0.31, "range": "0.26 eV, 111% of their mean size (0.26 eV without RPBE)", "signs": "agree"}, "rates": {"about": "By transition-state theory, at kT/h over the highest in free energy of the top and the two sides, with no tunnelling, diffusion or count of equivalent paths. Where two fragments meet, a constant is per site, and is to be multiplied by both coverages. The adsorbate's atoms vibrate harmonically on a rigid slab, with imaginary modes and those under 50 cm⁻¹ raised to that, which understates the entropy of what is loosely bound.", "°C": [200, 300, 400], "forward": {"rev-vdW-DF2_zero_point_change_to_the_top_eV": -0.21, "rev-vdW-DF2_prefactor_over_the_top_at_300_°C_per_s": "2.0e+12", "log10_rate_constant_per_s": {"rev-vdW-DF2": [-3.4, -0.6, 1.3], "r²SCAN+rVV10": [-4.4, -1.4, 0.7], "optB88-vdW": [-4.2, -1.2, 0.8], "RPBE": [-5.3, -2.2, 0.0], "range": [1.9, 1.6, 1.3], "range_without_RPBE": [1.0, 0.8, 0.6]}}, "backward": {"rev-vdW-DF2_zero_point_change_to_the_top_eV": -0.05, "rev-vdW-DF2_prefactor_over_the_top_at_300_°C_per_s": "7.8e+12", "log10_rate_constant_per_s": {"rev-vdW-DF2": [-2.5, 0.2, 2.1], "r²SCAN+rVV10": [-1.8, 0.8, 2.6], "optB88-vdW": [-4.3, -1.3, 0.9], "RPBE": [-3.0, -0.2, 1.7], "range": [2.5, 2.1, 1.7], "range_without_RPBE": [2.5, 2.1, 1.7]}}}, "in_rev-vdW-DF2": {"apart": {"Me-amd*": "N to 1 Al (×2)", "CH3NC(CH3)NCH2*": "C to 1 Al; N to 1 Al (×2)", "H*": "H to 1 Al"}, "along_the_path": {"before": {"eV_against_the_top_on_the_structures_mesh": -1.67, "parting_C12–H13_Å": 1.1, "bonded": "N to 1 Al (×2)"}, "top": {"eV_against_the_top_on_the_structures_mesh": 0.0, "parting_C12–H13_Å": 1.61, "bonded": "N to 1 Al (×2); C to 1 Al; H to 1 Al and 1 Cu"}, "after": {"eV_against_the_top_on_the_structures_mesh": -0.84, "parting_C12–H13_Å": 2.55, "bonded": "N to 1 Al (×2); C to 1 Al; H to 1 Al and 2 Cu"}}, "at_the_top": {"bonds_to_the_slab_Å": {"N5–Al(s)": [1.95], "N11–Al(s)": [1.97], "C12–Al(s)": [2.31], "H13–Cu(s)": [1.79], "H13–Al(s)": [1.82]}, "own_bonds_Å": {"C1–N5": 1.47, "N5–C6": 1.33, "C6–C7": 1.51, "C6–N11": 1.35, "N11–C12": 1.44}, "bader_charge_e": -1.5, "bader_charges_e": {"C1": 0.31, "N5": -1.36, "C6": 1.02, "C7": 0.01, "N11": -1.37, "C12": -0.03}, "work_function_eV": {"clean": 4.09, "with_it": 3.29}, "d_band_centre_of_the_bonded_atoms_when_clean_eV": -3.91, "largest_move_of_a_slab_atom_Å": 0.44, "wavenumbers_cm-1": "962i 62 83 115 160 174 202 231 246 263 344 380 412 531 539 641 716 752 844 938 979 1005 1044 1082 1107 1125 1143 1226 1342 1377 1384 1418 1426 1432 1444 1445 1493 2893 2907 2940 2954 2967 2991 2996 3059", "structure_Å": "C1 0.00 0.00 2.93; H2 0.68 0.63 3.53; H3 0.62 -0.68 2.33; H4 -0.61 -0.61 3.62; N5 -0.82 0.80 2.03; C6 -1.62 1.74 2.54; C7 -1.90 1.76 4.02; H8 -2.50 2.64 4.30; H9 -0.96 1.78 4.59; H10 -2.44 0.85 4.34; N11 -2.17 2.67 1.74; C12 -3.55 3.02 1.96; H13 -3.79 3.64 0.49; H14 -4.07 2.34 2.66; H15 -3.73 4.07 2.28; Al(s) -1.12 0.13 0.22; Al(s) -1.36 3.49 0.15; Al(s) -4.62 2.04 0.16; Cu(s) -3.45 4.03 -1.22"}}, "run_times": ["a search for a fragment's poses with the learned potential PET-MAD (130 atoms): 1,125 s on 16 vCPUs (AMD EPYC).", "a search for a step's saddles with the learned potential PET-MAD (130 atoms): 2,670 s on 16 vCPUs (AMD EPYC).", "rev-vdW-DF2 search for a saddle and its ends in our DFT code, with the learned potential PET-MAD choosing the steps (130 atoms): 2,280 s on 16 vCPUs (Intel Xeon).", "rev-vdW-DF2 relaxation of a slab in our DFT code (115 atoms): 109 s on 16 vCPUs (Intel Xeon).", "rev-vdW-DF2 single point on a slab in our DFT code, with a search for lower electronic states, 3 runs (115 to 130 atoms): 36 to 836 s each on 16 vCPUs (AMD EPYC, Intel Xeon).", "r²SCAN+rVV10 single point on a slab in our DFT code, with a search for lower electronic states, 2 runs (115 to 130 atoms): 228 to 249 s each on 16 vCPUs (AMD EPYC).", "optB88-vdW single point on a slab in our DFT code, with a search for lower electronic states, 2 runs (115 to 130 atoms): 135 to 159 s each on 16 vCPUs (Intel Xeon).", "RPBE single point on a slab in our DFT code, with a search for lower electronic states, 2 runs (115 to 130 atoms): 84 to 85 s each on 16 vCPUs (AMD EPYC).", "searches for saddles and their ends with a learned potential, and not DFT (130 atoms): 30 s on one shared H100.", "rev-vdW-DF2 force constants of an adsorbate by finite differences in our DFT code, 3 runs (130 atoms): 828 to 1,503 s each on 16 vCPUs (AMD EPYC, Intel Xeon)."]}